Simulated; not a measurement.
{"formula": "Na3LaP2", "space_group": "P-3m1", "property": "spin–orbit splittings at the band edges", "method": {"name": "r²SCAN with spin–orbit coupling", "program": "dft", "known_error": "In our tests on 11 semiconductors with no atom heavier than tellurium, r²SCAN's split-off energies were typically 5% under the measured ones (in Carrier and Wei, arXiv:cond-mat/0403409), while its gaps are usually too narrow, and its spin splittings have had only one test against measurement (Sakano et al., arXiv:1205.3005)."}, "notes": ["The bands, and so the gap, were made self-consistent with spin–orbit coupling, with no atom moved.", "The crystal has an inversion, which with time reversal keeps every level twofold, so no band's spins are split.", "Coordinates of k are in the reciprocal axes of the conventional cell.", "The remaining notes are on the crystal's structure and ground state.", "The gap in r²SCAN is typically 20 to 30% too narrow, by our tests."], "values": {"r²SCAN_gap_without_the_coupling_eV": 1.43, "r²SCAN_gap_with_the_coupling_eV": 1.42, "valence_top_at": "near k = (0.06, 0.06, 0)", "conduction_bottom_at": "M", "valence_spin_splitting_meV": 0, "valence_spin_splitting_coefficient_α_eV_Å": 0, "conduction_spin_splitting_meV": 0, "conduction_spin_splitting_coefficient_α_eV_Å": 0}, "structure": {"cell": {"a": 4.615, "c": 7.306}, "sites": [["Na", "1a", 0, 0, 0], ["Na", "2d", "1/3", "2/3", 0.1613], ["La", "1b", 0, 0, 0.5], ["P", "2d", "1/3", "2/3", 0.7299]], "relaxed_in": "r²SCAN", "starting_structure": "a calculated one from the Alexandria database"}, "ground_state": {"method": "r²SCAN", "program": "dft", "energy_above_hull_meV_per_atom": 60, "magnetic_order": "none"}, "notes_on_the_results": {"notes": ["Without the coupling, neither edge is a threefold level that lies clear of the other bands, so no split-off energy is given."]}, "run_times": {"this_property": ["r²SCAN+SOC single point with band energies (6 atoms, 100 k-points, with a search for the band edges over many further k-points): 5 s on 16 vCPUs (Intel Xeon)."]}}